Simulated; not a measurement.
{"formula": "Ba2Sb2O2Se3", "space_group": "C2/m", "property": "electronic permittivity and Born charges", "method": {"name": "HSE06 perturbation theory, with the ions held, on the structure from r²SCAN+rVV10", "program": "dft", "known_error": "In our tests of HSE06 on 19 crystals without moments, the electronic permittivity was typically 2% from the measured one, and at worst 35% too low."}, "notes": ["The indices and the reflectance, at normal incidence, hold well below the gap and above the vibrations, and the polarisability is by Clausius and Mossotti's relation. A single permittivity is a mean over directions, and the single index and the reflectance follow from the mean electronic permittivity. The principal indices are listed lowest first, and the birefringence is their spread.", "Tensors have x along a and y in the plane of a and b, and a Born tensor is that of the atom at its site's listed position, with a row for each direction of the field. An element's sites are numbered in the structure's order.", "The values leave out spin–orbit coupling.", "The remaining notes are on the crystal's structure and ground state.", "Without spin–orbit coupling, a narrow gap in r²SCAN+rVV10 of a compound of Sb, Te, Hg or Tl can be too wide as well as too narrow."], "caution": "Some of these results are doubtful; see the notes after them.", "values": {"electronic_permittivity": 8.74, "refractive_index": 2.96, "principal_refractive_indices": [2.131, 3.064, 3.506], "birefringence": 1.375, "reflectance_below_the_gap": 0.245, "electronic_polarisability_Å3_per_formula_unit": 39.8, "electronic_permittivity_tensor": [[7.49, 0, 2.37], [0, 12.3, 0], [2.37, 0, 6.44]], "born_charges_e": [{"site": "Ba", "mean": 3.04, "tensor": [[2.86, 0, 0.64], [0, 2.83, 0], [-0.08, 0, 3.43]]}, {"site": "Sb", "mean": 4.9, "tensor": [[3.68, 0, 1.02], [0, 7.91, 0], [1.1, 0, 3.11]]}, {"site": "O", "mean": -2.56, "tensor": [[-2.3, 0, 0.35], [0, -2.46, 0], [0.76, 0, -2.91]]}, {"site": "Se1", "mean": -3.71, "tensor": [[-3.07, 0, -1.22], [0, -5.51, 0], [-1.68, 0, -2.56]]}, {"site": "Se2", "mean": -3.53, "tensor": [[-2.71, 0, -1.4], [0, -5.52, 0], [-0.93, 0, -2.35]]}]}, "structure": {"cell": {"a": 13.799, "b": 4.124, "c": 9.844, "beta": 124.41}, "sites": [["Ba", "4i", 0.0937, 0, 0.3903], ["Sb", "4i", 0.3129, 0, 0.8584], ["O", "4i", 0.3152, 0, 0.662], ["Se", "2a", 0, 0, 0], ["Se", "4i", 0.3586, 0, 0.2843]], "relaxed_in": "r²SCAN+rVV10", "starting_structure": "a guess, made by putting other elements into another crystal's structure, and relaxing or resizing it with learned potentials"}, "ground_state": {"method": "r²SCAN+rVV10", "program": "dft", "energy_above_hull_meV_per_atom": 0, "magnetic_order": "none"}, "notes_on_the_results": {"notes": ["Those differ slightly, which adds to the error of any difference between the runs, and can by itself fail a check.", "The field's first k-mesh was too coarse, so HSE06's response is from a finer one.", "Where the gap without exact exchange is narrow or closed, as it is here, HSE06's electronic permittivity can be far off.", "The structure's stability wasn't tested in HSE06. In r²SCAN+rVV10 a vibration at Γ is imaginary, at 33i cm⁻¹."]}, "run_times": {"this_property": ["HSE06 single point (9 atoms, 48 k-points): 13 s on 16 vCPUs (Intel Xeon).", "HSE06 DFPT permittivity and Born charges with their ground state (9 atoms, 48 k-points): 16 min on 32 vCPUs (AMD EPYC).", "r²SCAN DFPT permittivity and Born charges with their ground state (9 atoms, 48 k-points): 65 s on 16 vCPUs (Intel Xeon).", "r²SCAN DFPT permittivity and Born charges with their ground state (9 atoms, 108 k-points, further k-points of its own for the field's response): 57 s on 16 vCPUs (AMD EPYC).", "HSE06 DFPT permittivity and Born charges with their ground state (9 atoms, 144 k-points, further k-points of its own for the field's response): 5.3 min on 32 vCPUs (Intel Xeon).", "Together these used 12 vCPU-hours."]}}